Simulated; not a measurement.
{"formula": "ScZrN", "space_group": "P3m1", "property": "plasma frequency and Fermi velocity", "method": {"name": "r²SCAN", "program": "The DFT code and BoltzTraP2 26.3.1", "known_error": "In our tests on 28 metals, its plasma frequencies missed the measured ones by 13% in the median and were mostly too high, most of all in the magnets Fe and FeSn, at 1.7 and 2.6 times the measured."}, "notes": ["BoltzTraP2 interpolated the bands from 415 irreducible k-points. The sums over the Fermi surface are at 300 K, without spin–orbit coupling. The plasma frequency is Drude's, unscreened. All electrons are taken to have one mean free path λ, which isn't calculated. Correlations that make electrons heavier are left out.", "These are the figures of the magnetic order that is given, and can change much with that order.", "The remaining notes are on the crystal's structure and ground state.", "r²SCAN can give a metal moments that are too large, or that the real one lacks, and can choose the wrong order."], "structure": {"cell": {"a": 3.243, "c": 5.351}, "sites": [["Sc", "1a", 0, 0, 0], ["Zr", "1b", "1/3", "2/3", 0.4634], ["N", "1c", "2/3", "1/3", 0.2241]], "relaxed_in": "r²SCAN", "starting_structure": "a calculated one from the Alexandria database"}, "values": {"plasma_frequency_eV": 2.82, "rms_fermi_velocity_1e5_m_per_s": 3.02, "resistivity_times_mean_free_path_1e-16_ohm_m2": 21.0, "lowest_plasma_frequency_eV": 1.82, "highest_plasma_frequency_eV": 3.21, "resistivity_times_mean_free_path_along_best_axis_1e-16_ohm_m2": 17.0, "resistivity_times_mean_free_path_along_worst_axis_1e-16_ohm_m2": 39.7, "spin_polarisation_of_current_percent": 41}, "ground_state": {"method": "r²SCAN", "program": "dft", "energy_above_hull_meV_per_atom": 101, "magnetic_order": "ferromagnetic", "kind_of_order_is_decided_in_this_method": false}, "notes_on_the_results": {"notes": ["The plasma frequency is 3.21 eV in the ab plane and 1.82 along c, with a root mean square of 2.82.", "The resistivity times λ is 17.0 × 10⁻¹⁶ Ω m² in the ab plane and 39.7 along c, with a harmonic mean of 21.0.", "The mean plasma frequency is 2.37 eV for the majority spin and 1.54 eV for the minority spin, which add in squares. In these sums the two spins have 0.48 and 0.07 states per eV and atom, with root-mean-square velocities of 2.71 and 4.66 × 10⁵ m/s. With one relaxation time, the current's spin polarisation is 41%, in favour of the majority spin."]}, "run_times": {"this_property": ["r²SCAN single point with band energies, 3 runs (3 atoms, 5,200 k-points, spin-polarised): from 16 s (bands at 184 k-points) to 17 s (bands at 320 k-points) on 16 vCPUs (AMD EPYC), summing to 49 s.", "BoltzTraP2, band interpolation and Boltzmann transport, 2 runs (3 atoms, 6 bands): 6 s (184 irreducible k-points) and 6 s (415 irreducible k-points) on 4 vCPUs (Intel Xeon).", "Together these used 14 vCPU-minutes."]}}